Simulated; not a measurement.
{"film": "amorphous In–Sn oxide (In:Sn = 9:1)", "defect": "one added H", "series": "Added H atoms in amorphous In–Sn oxide (In:Sn = 9:1), from site to site", "method": "Plane-wave PAW DFT in our DFT code, at the one k-point (¼, ¼, ¼) and at the film's own fixed lattice. r²SCAN found the structures, with the middle of a smooth cutoff at 330 eV in the searches and then at 540 eV. HSE06, DD-PBE0 and HISS are single points at those structures, at 510 eV. DD-PBE0 has 1/ε∞ = 0.242 of exact exchange, by the film's calculated ε∞, and HISS is a double range-separated hybrid. An even number of electrons was relaxed without spin, and then tested for a lower magnetic state in r²SCAN, but in the hybrids only at saddles with a narrow gap. \"HSE06, relaxed\" is no single point, but has each structure converged again in HSE06. At each charge DFT relaxed starting structures about the site, and for a full shell that stayed there a learned potential proposed more. The lowest form at the site was taken, which needn't be the lowest in the cell. Where hops were searched, it then settled, step by step, into any lower minimum that it reaches with its electrons kept, either over less than 0.2 eV or, if that minimum is no hop away, by a way no higher than its lowest hop. Values are for the settled form unless they say otherwise. H was searched throughout one sphere, of radius 3.5 Å about an O, so its forms lie at different places. At +1 it's a hydroxyl. At −1 it was searched as H⁻ on metal, and separately as a hydroxyl beside two electrons that metals trap within 4.2 Å of the H, and a level takes the lower of those in each method unless it says otherwise. That second search mostly began by drawing two metals together as the O between them made way, or by making room for a lone pair on any Sn, Sb or Ge. It had no learned potential, hops or settling, so how fast its form arises is unknown, and charge 0 wasn't started from it. A hop moves an O or H by over 1.5 Å to another site, or changes what an H is bonded to. It keeps any trapped electrons at every minimum and saddle on its way, and in r²SCAN has a barrier back of at least 0.15 eV. Its barrier is r²SCAN's highest saddle over the start, with no zero-point energy or correction for images. Where it has several, those within 0.1 eV of that one were tested too, and some lower ones, as where its prefactor is large. Its rate adds the waiting time over any of them that lengthens the wait by a quarter or more in some method. An untested one may still be the slowest. A rate is along that one way, and counts no time in any minimum but the start. A hop's end may fall further. A single hop may be undone, so these aren't the activation energies of diffusion. Climbing-image nudged elastic bands (NEBs) ran towards the likeliest neighbouring minima. A saddle was sought at each hump, and any that converged was relaxed down both sides, until saddles, or NEBs with no hump, joined the two ends, or a few rounds had run. The lowest hops found are given, with each sort of end in turn. Rates are from harmonic transition-state theory with quantum modes and no thermal expansion, times Skodje and Truhlar's tunnelling factor for a parabolic barrier. A prefactor is one saddle's rate divided by exp(−barrier/kT), so it includes the zero-point energy, which the barrier leaves out. Every method's rate has r²SCAN's prefactor, in which any other mode within 15 cm⁻¹ of zero counts as 15. The modes are the whole cell's, at the lower cutoff. Structures and charges are r²SCAN's. A metal counts as bonded to O and to H within 2.65 and 2.45 Å for In and 2.6 and 2.35 Å for Sn. A bond to O is broken or made if it passes that by 0.15 Å on both sides. Coordinates are in Å from the O, the vacant site, the H or the middle of two H.", "film's_making": "The film is modelled by 6 cubic and periodic cells of 153 atoms, with no surface and no hydrogen of their own. They're fully oxidised (In at +3, Sn at +4), so no cation dopes them, and they have no carriers. A learned potential cooled each from a melt, at 30 K/ps from 1,900 to 700 K, at no pressure. Its cations began mixed at random, and cells so small can't show whether they would separate. 6 more of this film's cells were dropped for beginning to crystallise. r²SCAN relaxed the cells to zero pressure, though a cube keeps a shear stress, mostly of 1 to 2 GPa, and aged them: it put a vacancy (neutral, and +2) or a proton at each O, or a hydride beside each metal atom, relaxed, undid that and relaxed again, and kept forms that were over 0.04 eV lower with no O–O or metal–metal bond. A wider search can still find lower ones. A sputtered or ALD film isn't made so, and its structure may differ.", "known_errors": "A random sample of defects was repeated, across some tens of amorphous oxides of In or Sn with various other cations. At the same structures, 55 r²SCAN barriers differed in VASP by 0.04 eV (root mean square; 5% of their mean). Against the RPA at the same structures, 227 barriers differed by 14% of their mean in r²SCAN, 8% in HSE06, 7% in DD-PBE0 and 18% in HISS (root mean squares). On average r²SCAN's were 7% lower, and HISS's 7% higher. The following tests are of the same methods in amorphous In–Ga–Zn oxides, and not in this film. At 34 sites r²SCAN's search was repeated with twice the effort and another seed. Of their 50 lowest barriers, 37 stayed within 0.05 eV. The rest moved by a median of 24%, and three several-fold, mostly as the defect began in another form. At the full cutoff and with opposite finite differences, 12 hops' r²SCAN prefactors moved by 0.08 of a decade (root mean square; 20%), but the harmonic approximation itself wasn't tested. Converged again in cells eight times as large, in r²SCAN at the lower cutoff, 61 barriers moved by 0.10 eV (root mean square; 12% of their mean), and most where the defect rearranges the film widely. Nine more had saddles whose filled level lay over r²SCAN's conduction edge or within 0.3 eV of it, and at least four of those ionised. Even with their electrons kept at the defect, the nine fell by 25% on average (17% in HSE06 at those structures), and two by over 75%. ", "lab_check": "Nothing that this method gives for defects in this film has been checked against measurements. Against six measured amorphous oxides with Sn or Mg, HSE06's gaps were on average 31% too narrow, and HISS's and DD-PBE0's 12 and 15% off (root mean squares). What follows is of the same method in oxides of In, Ga and Zn alone. We found no measurement of single hops in a film, or of H⁻'s, so only H⁺'s long-range diffusion was tested. For H⁺ in crystalline In₂O₃, HSE06's diffusivity at 450 °C was 6 times the measured one, within our bar of 30 times, but its activation energy was 44% (0.21 eV) too high, which misses our bar of 25%. In amorphous InGaZnO₄, HSE06's diffusivity (a geometric mean of eight cells) was off from four measured ones by a factor of 12 (from the logarithms' root mean square), within the bar of 30, being about 12 times too low at 100 °C and 19 times too high at 400. Its activation energy was 54% (0.44 eV) over the slope through those four, which misses the bar of 25%, and the other methods' were 46 to 68% over. The search was widened after the first comparison, in which HSE06 had a factor of 14 and 61%. The four are from one study, by way of a later paper's figure, of films rich in H whose ratio we took to be 1:1:1, and don't lie on one line: deuterium's slope up to 200 °C is 0.89 eV, and H's from 300 °C is 1.29. In crystalline ZnO, where we set no bar as measured slopes disagree, HSE06's diffusivity at 300 °C was about 85 times two measured ones, which traps may lower. Models of films' anneals and transistors' drift that were built on like calculations have missed their tests against measurements.", "cell": {"atoms": "In54 Sn6 O93", "side_Å": 12.64, "film's_density_g/cm³": 6.94}, "site": "cell 6, site 80, an O that was chosen at random, apart from its cell's others", "charges": [{"charge": "+1", "start": {"hydrogen_is": "a hydroxyl", "hydrogen": [{"nearest_O_Å": 1.031, "next_O_Å": 1.44, "between_those_O_Å": 2.47, "nearest_O's_metals": "In at 2.18 Å (6 O), In at 2.25 Å (6 O), In at 2.26 Å (6 O)", "Bader_charge_e": 0.62}]}, "search": "34 relaxations at neighbouring places, 62 NEBs and 69 saddles", "hops": [{"hop": "the proton moves to another O", "saddles_on_the_way": 2, "H_moves_Å": [1.66], "film's_change": {"furthest_move": "In by 1.25 Å", "move_over_0.5_Å": "2 In and 4 O", "bonds_broken": "8 In–O", "bonds_made": "6 In–O"}, "saddle": {"its_unstable_mode_moves_most": "H", "hydrogen": [{"nearest_O_Å": 1.198, "next_O_Å": 1.2, "between_those_O_Å": 2.38, "nearest_O's_metals": "In at 2.16 Å (6 O), In at 2.18 Å (7 O), In at 2.29 Å (6 O)", "Bader_charge_e": 0.61}], "atoms_within_3.5_Å_of_the_moving_H_xyz": "H 0.00 0.00 0.00; O 0.45 0.53 0.98; O -0.24 -0.34 -1.13; In -1.33 1.34 -1.42; In 2.36 0.24 0.02; In 0.27 -1.45 2.12; O -1.72 -0.73 1.97; O 1.97 -1.78 0.91; O -0.18 -2.91 -0.07; In -1.39 -2.01 -1.62; In -0.85 1.56 2.39; O 2.12 1.46 -1.66; O 2.76 -1.18 -1.56; O -2.93 -0.11 -1.86", "imaginary_wavenumber_cm⁻¹": 568}, "end": {"hydrogen_is": "a hydroxyl", "hydrogen": [{"nearest_O_Å": 0.97, "next_O_Å": 2.09, "between_those_O_Å": 2.63, "nearest_O's_metals": "In at 2.11 Å (6 O), In at 2.16 Å (6 O)", "Bader_charge_e": 0.56}]}, "end_over_the_start_eV": {"r²SCAN": 0.28, "HSE06": 0.43, "DD-PBE0": 0.41, "HISS": 0.55}, "barrier_eV": {"r²SCAN": 0.58, "HSE06": 0.64, "DD-PBE0": 0.64, "HISS": 0.72, "HSE06, relaxed": 0.64}, "barrier's_range_across_methods": {"eV": 0.14, "percent_of_their_mean": 22}, "zero-point_change_eV": -0.13, "other_saddles_that_slow_it": [{"over_r²SCAN's_highest_eV": {"r²SCAN": -0.02, "HSE06": -0.04, "DD-PBE0": -0.05, "HISS": -0.1}, "imaginary_wavenumber_cm⁻¹": 66, "zero-point_change_eV": -0.01, "prefactor_THz": {"100 °C": 16.0, "250 °C": 19.0, "400 °C": 22.0}}], "rates": {"100 °C": {"prefactor_THz": 2200.0, "log10_of_the_rate_per_second": {"r²SCAN": 5.6, "HSE06": 5.2, "DD-PBE0": 5.2, "HISS": 4.7, "HSE06, relaxed": 5.2}, "range_in_decades": 0.9, "H's_rate_over_D's": 0.8}, "250 °C": {"prefactor_THz": 1100.0, "log10_of_the_rate_per_second": {"r²SCAN": 7.8, "HSE06": 7.5, "DD-PBE0": 7.6, "HISS": 7.2, "HSE06, relaxed": 7.6}, "range_in_decades": 0.6, "H's_rate_over_D's": 0.9}, "400 °C": {"prefactor_THz": 740.0, "log10_of_the_rate_per_second": {"r²SCAN": 9.1, "HSE06": 8.9, "DD-PBE0": 8.9, "HISS": 8.6, "HSE06, relaxed": 8.9}, "range_in_decades": 0.5, "H's_rate_over_D's": 0.9}}, "notes": ["At the end, relaxing in HSE06 led to another structure, with a move of 0.6 Å, so that has no value.", "Its rates, and H's over D's (in r²SCAN), count the other saddle given too, while the barrier and the prefactor beside them are those of r²SCAN's highest alone. A height over it is from single points at both saddles, as the search left them, with spin tested only at a narrow gap. Relaxed HSE06 takes HSE06's."]}, {"hop": "the proton moves to another O", "saddles_on_the_way": 4, "H_moves_Å": [2.77], "film's_change": {"furthest_move": "O by 0.79 Å", "move_over_0.5_Å": "1 O", "bonds_broken": "2 In–O and 1 Sn–O", "bonds_made": "2 In–O"}, "saddle": {"its_unstable_mode_moves_most": "H", "hydrogen": [{"nearest_O_Å": 1.204, "next_O_Å": 1.24, "between_those_O_Å": 2.41, "nearest_O's_metals": "In at 2.14 Å (5 O), In at 2.25 Å (6 O), In at 2.37 Å (6 O)", "Bader_charge_e": 0.6}], "atoms_within_3.5_Å_of_the_moving_H_xyz": "H 0.00 0.00 0.00; O -0.20 -0.15 1.18; O 0.00 0.50 -1.14; In -1.83 1.19 0.10; In 2.03 -0.10 1.46; O 1.82 1.80 0.59; Sn 0.89 2.35 -1.20; In 1.70 -0.61 -2.13; O -2.66 -0.67 -0.66; O 2.88 -0.75 -0.35; O -0.51 2.98 0.16; In -1.51 -1.52 2.17; O -0.04 -1.94 -2.56; In -1.60 -2.47 -1.32; O 1.27 -2.99 0.05; O -1.56 -3.03 0.71; In 0.15 2.58 2.34", "imaginary_wavenumber_cm⁻¹": 906}, "end": {"hydrogen_is": "a hydroxyl", "hydrogen": [{"nearest_O_Å": 0.995, "next_O_Å": 1.72, "between_those_O_Å": 2.63, "nearest_O's_metals": "Sn at 2.08 Å (6 O), In at 2.31 Å (6 O), In at 2.42 Å (6 O)", "Bader_charge_e": 0.59}]}, "end_over_the_start_eV": {"r²SCAN": 0.7, "HSE06": 0.74, "DD-PBE0": 0.73, "HISS": 0.76, "HSE06, relaxed": 0.73}, "barrier_eV": {"r²SCAN": 0.88, "HSE06": 0.9, "DD-PBE0": 0.91, "HISS": 0.94, "HSE06, relaxed": 0.9}, "barrier's_range_across_methods": {"eV": 0.05, "percent_of_their_mean": 6}, "zero-point_change_eV": -0.11, "rates": {"100 °C": {"prefactor_THz": 590.0, "log10_of_the_rate_per_second": {"r²SCAN": 2.9, "HSE06": 2.6, "DD-PBE0": 2.5, "HISS": 2.1, "HSE06, relaxed": 2.6}, "range_in_decades": 0.7, "H's_rate_over_D's": 3.2}, "250 °C": {"prefactor_THz": 240.0, "log10_of_the_rate_per_second": {"r²SCAN": 5.9, "HSE06": 5.7, "DD-PBE0": 5.7, "HISS": 5.4, "HSE06, relaxed": 5.7}, "range_in_decades": 0.5, "H's_rate_over_D's": 2.3}, "400 °C": {"prefactor_THz": 160.0, "log10_of_the_rate_per_second": {"r²SCAN": 7.6, "HSE06": 7.4, "DD-PBE0": 7.4, "HISS": 7.2, "HSE06, relaxed": 7.5}, "range_in_decades": 0.4, "H's_rate_over_D's": 1.9}}}, {"hop": "the proton moves to another O", "saddles_on_the_way": 4, "H_moves_Å": [3.98], "film's_change": {"furthest_move": "O by 1.59 Å", "move_over_0.5_Å": "2 O and 2 In", "bonds_broken": "6 In–O", "bonds_made": "6 In–O"}, "saddle": {"its_unstable_mode_moves_most": "H", "hydrogen": [{"nearest_O_Å": 1.18, "next_O_Å": 1.26, "between_those_O_Å": 2.36, "nearest_O's_metals": "In at 2.15 Å (6 O), In at 2.19 Å (6 O), In at 2.36 Å (7 O)", "Bader_charge_e": 0.59}], "atoms_within_3.5_Å_of_the_moving_H_xyz": "H 0.00 0.00 0.00; O 0.79 -0.87 0.09; O -0.42 1.06 -0.53; In 1.63 0.88 -1.26; In -1.24 -0.41 -1.86; O -2.20 -1.06 -0.07; In 0.35 1.88 1.85; In 1.06 -1.07 2.22; O -0.61 0.20 2.71; In 0.16 -2.93 -0.27; O 1.57 2.52 0.32; O 0.72 -0.40 -2.91; O -0.37 -2.76 1.81; O -0.80 -2.54 -2.13", "imaginary_wavenumber_cm⁻¹": 897}, "end": {"hydrogen_is": "a hydroxyl", "hydrogen": [{"nearest_O_Å": 0.983, "next_O_Å": 2.04, "between_those_O_Å": 2.84, "nearest_O's_metals": "In at 2.22 Å (6 O), In at 2.32 Å (6 O), In at 2.33 Å (7 O)", "Bader_charge_e": 0.59}]}, "end_over_the_start_eV": {"r²SCAN": 0.71, "HSE06": 0.88, "DD-PBE0": 0.86, "HISS": 1.07}, "barrier_eV": {"r²SCAN": 0.89, "HSE06": 1.09, "DD-PBE0": 1.08, "HISS": 1.34, "HSE06, relaxed": 1.07}, "barrier's_range_across_methods": {"eV": 0.46, "percent_of_their_mean": 42}, "zero-point_change_eV": -0.16, "rates": {"100 °C": {"prefactor_THz": 6700.0, "log10_of_the_rate_per_second": {"r²SCAN": 3.9, "HSE06": 1.2, "DD-PBE0": 1.3, "HISS": -2.3, "HSE06, relaxed": 1.4}, "range_in_decades": 6.2, "H's_rate_over_D's": 2.2}, "250 °C": {"prefactor_THz": 2600.0, "log10_of_the_rate_per_second": {"r²SCAN": 6.9, "HSE06": 5.0, "DD-PBE0": 5.0, "HISS": 2.5, "HSE06, relaxed": 5.1}, "range_in_decades": 4.4, "H's_rate_over_D's": 1.9}, "400 °C": {"prefactor_THz": 1700.0, "log10_of_the_rate_per_second": {"r²SCAN": 8.6, "HSE06": 7.1, "DD-PBE0": 7.2, "HISS": 5.2, "HSE06, relaxed": 7.2}, "range_in_decades": 3.4, "H's_rate_over_D's": 1.7}}, "notes": ["At the end, relaxing in HSE06 led to another structure, with a move of 0.5 Å, so that has no value.", "Its prefactor is unusually large, as the modes are much softer at the saddle. The harmonic rate may be too high, or another of its saddles may limit it."]}], "notes": ["It also shifts to and from a neighbouring place, over less than 0.2 eV and with too low a barrier back to count as a hop."]}, {"charge": "−1", "start": {"hydrogen_is": "H on metal", "hydrogen": [{"nearest_O_Å": 2.478, "its_metals": "In at 1.87 Å (5 O), In at 2.30 Å (5 O)", "Bader_charge_e": -0.46}]}, "search": "22 relaxations at neighbouring places, 12 NEBs and 21 saddles", "ionising": "It can give electrons to the conduction band, as it becomes a hydroxyl. In r²SCAN the lowest such way found has its top 0.75 eV over the start. That is only an upper bound, and has no rate, since the band lies well over its true edge at this k-point.", "hops": "None with a converged saddle and its electrons trapped all the way was found within about 2.5 eV, which doesn't show that there is none."}], "note_on_the_runs": "A run of rough relaxations has up to four, with the time of all and the steps of the longest.", "run_times": ["rough r²SCAN relaxations of a search, in our DFT code, 17 runs (154 atoms): 216 to 1,118 s each on 4 vCPUs (AMD EPYC, Intel Xeon).", "rough r²SCAN bands, with their saddles and descents, in our DFT code, 74 runs (154 atoms): 222 to 6,845 s each on 4 vCPUs (AMD EPYC, Intel Xeon).", "r²SCAN saddle search and single point, in our DFT code, 4 runs (154 atoms): 222 to 992 s each on 8 vCPUs (AMD EPYC).", "single points in HSE06, DD-PBE0, HISS, with the search for lower states, in our DFT code, 6 runs (154 atoms): 37 to 52 s each on one H100.", "HSE06 saddle search and single point, in our DFT code, 3 runs (154 atoms): 30 to 34 s each on one H100.", "r²SCAN relaxation and single point, in our DFT code, 3 runs (154 atoms): 178 to 411 s each on 8 vCPUs (AMD EPYC, Intel Xeon).", "HSE06 relaxation and single point, in our DFT code, 3 runs (154 atoms): 25 to 27 s each on one H100.", "the whole cell's rough r²SCAN force constants, by finite differences, in our DFT code, 8 runs (154 atoms): 135 to 172 s each on one H100.", "single points in r²SCAN, HSE06, DD-PBE0, HISS, with the search for lower states, in our DFT code, 7 runs (154 atoms): 39 to 53 s each on one H100."]}